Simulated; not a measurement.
{"formula": "ZnV2O6", "space_group": "C2/m", "property": "core-level shift in X-ray photoemission", "of": {"line": "V 2p", "reference": "vanadium, in space group 229"}, "method": {"name": "r²SCAN without spin–orbit coupling, with a core electron taken out of one atom in a supercell of 54 atoms, and the valence electrons relaxed (ΔSCF). Our own script subtracts the reference crystal's result", "program": "VASP 6.6.1, with our DFT code and pydefect 0.10.1 for a charged supercell's images", "known_error": "In our tests on 16 lines of oxides with a gap, 11 shifts were 0.4 to 1.5 eV above the measured ones, by 1.1 on average, and the others, which were Ti's and those of the narrow-gap Bi₂O₂Se, were up to 0.8 below them."}, "notes": ["The hole leaves the supercell charged. The screening part includes a correction of +0.46 eV for its periodic images, with the electrons' permittivity of 4.7 to 5.9 that our DFT code gives in r²SCAN.", "Counted from the valence band's top, as the known error's measurements of such crystals are too, a shift tells as much of that top as of the atom's charge. Counted from the Fermi level, as most spectra are, the line would lie higher by up to that top's real distance from the conduction band. The top is r²SCAN's, whose error differs between kinds of state, so a small shift between two crystals with unlike tops may be the functional's.", "A positive shift is a higher binding energy than the reference's. The initial-state part is from the level's depth in the ground state, and the screening part is positive where the hole is screened less well than in the reference. Satellites, vibrations and surfaces are left out.", "The level's depth is from the crystal's own cell, and the screening part from two runs of the supercell with the same settings, with the hole and without. There the hole's atom is a species of its own, and the others may have softer PAW files.", "The reference was calculated at its measured structure.", "The remaining notes are on the crystal's structure and ground state.", "A measured crystal that otherwise matches it is reported with a distortion to a lower symmetry, which the calculated one lacks.", "In our tests on thirteen oxides of pentavalent V, the gap in r²SCAN was from 13% narrower than the measured one to 30% wider, and more often wider."], "values": {"binding_energy_from_the_valence_band_top_eV": 514.66, "binding_energy_shift_eV": 2.56, "initial_state_part_eV": 0.93, "screening_part_eV": 1.63, "counted_from": "the valence band's top", "reference_counted_from": "the Fermi level"}, "structure": {"cell": {"a": 9.265, "b": 3.478, "c": 6.633, "beta": 110.35}, "sites": [["Zn", "2a", 0, 0, 0], ["V", "4i", 0.1958, 0, 0.6607], ["O", "4i", 0.0379, 0, 0.7276], ["O", "4i", 0.3059, 0, 0.4325], ["O", "4i", 0.3458, 0, 0.8888]], "relaxed_in": "r²SCAN", "starting_structure": "a measured one from the Crystallography Open Database"}, "ground_state": {"method": "r²SCAN", "program": "our DFT code", "energy_above_hull_meV_per_atom": 4, "magnetic_order": "none"}, "notes_on_the_results": {"notes": ["The remaining notes are on the crystal's structure and ground state.", "The crystal's relaxation began in space group C2 with 9 atoms in the primitive cell, and ended within 0.03 Å of the higher symmetry of space group C2/m."]}, "run_times": {"this_property": ["Our DFT code, r²SCAN DFPT permittivity and Born charges with their ground state (9 atoms, 200 k-points, 800-point k-mesh for the field's response in a reduced basis): 94 s on 16 vCPUs (AMD EPYC).", "pydefect, image-charge correction: 1 s on 4 vCPUs (Intel Xeon).", "Its runs, timed or not, include those on its reference."]}}